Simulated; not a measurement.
{"formula": "Cs3CrF6", "space_group": "C2/m", "property": "effective masses", "method": {"name": "r²SCAN+U without spin–orbit coupling or phonons, as the bare bands' conductivity masses, averaged over each edge's carriers at 300 K", "program": "The DFT code and BoltzTraP2 26.3.1"}, "notes": ["A carrier's mass is the harmonic mean over directions.", "The distance to the next band is the least at one k-point, among the states within 0.1 eV of the edge.", "A density-of-states mass is that of one band with both spins which would hold as many carriers.", "The moments are held in their order, which a real crystal may have lost at 300 K. Another order, even of nearly the same energy, can halve or double a heavy mass.", "Values are capped at 50 mₑ. A heavier mass is only rough, and the interpolation's noise can make it far too light.", "These masses can depend strongly on the U, and with the same U two codes differed by a quarter in one of our tests. Real carriers in such a crystal may hop as small polarons, which are left out.", "Coordinates of k are in the reciprocal axes of the conventional cell.", "The remaining notes are on the crystal's structure and ground state.", "In our tests on five chlorides and bromides, the gap in r²SCAN with a U was up to 1.5 eV too narrow. We have tested no fluoride, whose gap may be several eV too narrow.", "r²SCAN+U can choose the wrong magnetic order, or give one to a crystal that really has none."], "caution": "Some of these results are doubtful; see the notes after them.", "values": {"electron_mass_mₑ": 5.7, "electron_masses_by_direction_mₑ": {"at 15° from the normal to the ab plane": 5.4, "across that direction": 5.9}, "electron_density_of_states_mass_mₑ": 9.2, "effective_density_of_conduction_states_at_300_K_per_cm3": 7e+20, "conduction_bottom_at": "Γ", "distance_to_the_next_conduction_band_of_its_spin_eV": 0.0, "distance_to_the_conduction_bottom_of_the_other_spin_eV": 0.75, "hole_mass_mₑ": "over 50", "hole_masses_by_direction_mₑ": {"along b": "over 50", "at 13° from a": "over 50", "at 13° from the normal to the ab plane": "over 50"}, "hole_density_of_states_mass_mₑ": 36, "effective_density_of_valence_states_at_300_K_per_cm3": 5.3e+21, "valence_top_at": "zone-boundary point k = (1, 0, −0.5)", "distance_to_the_next_valence_band_of_its_spin_eV": 0.0, "distance_to_the_valence_top_of_the_other_spin_eV": 2.23}, "structure": {"cell": {"a": 11.384, "b": 6.527, "c": 6.792, "beta": 124.42}, "sites": [["Cs", "2a", 0, 0, 0], ["Cs", "4i", 0.2438, 0, 0.7393], ["Cr", "2d", 0, 0.5, 0.5], ["F", "4i", 0.302, 0, 0.2398], ["F", "8j", 0.0368, 0.2919, 0.3411]], "relaxed_in": "r²SCAN+U (U = 1 eV on Cr)", "starting_structure": "a calculated one from the Open Quantum Materials Database"}, "ground_state": {"method": "r²SCAN+U", "program": "dft", "energy_above_hull_meV_per_atom": 0, "magnetic_order": "ferromagnetic", "kind_of_order_is_decided_in_this_method": false}, "notes_on_the_results": {"notes": ["Two bands of one spin meet at the conduction bottom, to within 5 meV.", "Holes, whose edge lies at the zone-boundary point k = (1, 0, −0.5): 100 mₑ along b, 120 at 13° from a and 160 at 13° from the normal to the ab plane, with a harmonic mean of 120. Their density-of-states mass, that of one band with both spins which would hold as many carriers as all their valleys do, is 35.6 mₑ. At the edge's own wavevector, the next band of its spin lies 0.01 eV lower. Among the states within 0.1 eV of the edge, that vertical distance falls to zero. The other spin's edge lies about 2.23 eV lower.", "The remaining notes are on the crystal's structure and ground state.", "The crystal's relaxation began in space group P-1 with 10 atoms in the primitive cell, and ended within 0.03 Å of the higher symmetry of space group C2/m.", "The magnetic order is undecided, since the lowest states are too close to rank with confidence.", "The gap depends on the order: in r²SCAN+U and on the same k-points, another state, with opposed spins and no net moment, has a gap that is 0.10 eV wider."], "on_the_method": {"known_error": "We have no test on magnets or on bands as narrow as its electrons' and holes', whose masses depend strongly on the functional and the U, and whose real carriers often hop as small polarons."}}, "run_times": {"this_property": ["r²SCAN+U single point with band energies, 6 runs (10 atoms, 6×6×6 k-mesh, spin-polarised): from 14 s (bands at 1 k-point) to 40 s (bands at 305 k-points) on 16 vCPUs, summing to 2.5 min.", "BoltzTraP2, band interpolation and Boltzmann transport (10 atoms, 5 bands, 529 irreducible k-points): 11 s on 4 vCPUs (Intel Xeon).", "Together these used 42 vCPU-minutes."]}}